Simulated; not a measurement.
{"material": "amorphous Zn₅₇Si₃₀Ge₁₃ oxide", "nominal_atomic_percent": {"Ge": 5.35, "O": 58.85, "Si": 12.35, "Zn": 23.46}, "how_its_cells_were_made": "The learned potential PET-MAD-S 1.6 cooled 6 melts of about 99 atoms (starting temperature 3300 to 4000 K) at 73 to 87 K/ps, with its pressure corrected to DFT's, to 45% of their starting temperature, and then to 300 K in a few ps. VASP, in r²SCAN+rVV10 without spin, then relaxed each glass's atoms and volume at 0 K. Springs kept the hot anions from pairing. So fast a quench leaves more disorder than a real glass has, and the composition may really crystallise or unmix.", "cell": "Number 3 of 6. One cell's values scatter about the glass's.", "atoms_in_the_cell": {"Ge": 5, "O": 60, "Si": 13, "Zn": 24}, "structure": {"method": "A learned potential's quench, last relaxed in r²SCAN+rVV10 by our DFT code.", "cubic_cell_side_angstrom": 10.957, "positions_angstrom": {"Ge": [[2.66, 8.05, 2.48], [8.56, 7.11, 1.3], [2.9, 3.84, 0.21], [8.4, 9.47, 8.79], [2.92, 5.16, 6.5]], "O": [[9.49, 3.97, 6.55], [5.36, 8.93, 6.73], [2.83, 5.51, 10.94], [2.65, 6.7, 7.25], [8.0, 6.07, 2.63], [0.63, 5.4, 2.11], [2.09, 3.25, 1.67], [3.59, 10.62, 10.91], [5.23, 6.81, 4.55], [1.46, 9.58, 5.92], [9.48, 6.26, 0.09], [9.57, 8.3, 2.12], [0.74, 6.36, 9.53], [8.24, 2.0, 7.8], [4.86, 6.09, 9.13], [5.42, 3.5, 9.18], [7.71, 3.8, 4.61], [2.96, 5.31, 4.71], [10.19, 8.31, 5.18], [1.8, 8.13, 1.04], [0.07, 10.18, 0.88], [10.31, 6.73, 7.31], [6.75, 2.53, 2.58], [0.07, 3.17, 3.44], [6.64, 1.84, 10.72], [4.3, 10.89, 5.56], [8.91, 10.85, 2.25], [3.93, 10.58, 8.33], [5.48, 2.28, 4.93], [10.44, 5.74, 4.81], [1.54, 4.21, 6.93], [7.1, 4.37, 0.26], [8.44, 9.86, 7.09], [0.88, 0.52, 9.67], [6.87, 8.97, 4.4], [2.92, 2.21, 5.52], [10.8, 1.79, 7.27], [3.49, 6.51, 2.54], [6.12, 0.56, 7.32], [1.55, 7.82, 3.93], [3.9, 1.2, 3.21], [10.04, 9.43, 9.5], [2.25, 2.85, 9.88], [8.02, 7.76, 8.78], [8.15, 6.76, 5.72], [3.81, 9.24, 3.04], [4.58, 3.28, 0.62], [6.24, 10.72, 1.75], [7.77, 1.06, 4.59], [7.11, 7.7, 0.55], [10.53, 3.41, 0.75], [0.18, 10.0, 3.49], [5.11, 4.59, 3.14], [7.36, 10.39, 9.81], [4.48, 4.52, 6.96], [10.01, 3.67, 9.04], [2.59, 8.59, 9.18], [5.11, 8.72, 10.04], [9.49, 0.96, 10.52], [6.93, 5.18, 7.88]], "Si": [[10.6, 10.74, 10.38], [4.09, 1.4, 4.83], [0.62, 9.0, 4.69], [3.8, 9.54, 9.66], [6.94, 2.4, 4.2], [9.63, 2.81, 7.66], [9.8, 6.86, 5.79], [5.99, 3.3, 10.68], [10.16, 9.83, 2.19], [0.53, 3.76, 2.03], [4.26, 5.8, 3.76], [4.95, 10.47, 7.04], [5.42, 4.86, 8.25]], "Zn": [[0.15, 2.37, 10.13], [0.32, 5.15, 8.07], [7.94, 0.86, 0.85], [2.01, 8.54, 7.34], [6.35, 7.18, 9.67], [4.89, 8.84, 4.65], [6.9, 1.19, 8.96], [6.38, 9.47, 0.36], [9.97, 7.2, 9.25], [7.25, 8.48, 6.35], [1.13, 5.87, 3.89], [7.13, 7.09, 3.98], [4.31, 10.75, 1.88], [2.68, 1.03, 10.02], [4.63, 2.82, 2.55], [9.79, 3.87, 4.62], [9.09, 4.37, 10.73], [1.38, 2.26, 6.43], [7.37, 10.46, 3.36], [7.92, 0.64, 6.42], [7.7, 4.8, 6.28], [2.87, 6.61, 9.31], [1.02, 6.44, 0.49], [6.95, 4.5, 2.3]]}}, "density": {"method": "The volume that VASP's r²SCAN+rVV10 gave after the learned potential's quench.", "known_error": "It was 4% from the measured density (root mean square) in 45 oxide glasses and dense films.", "g_per_cm3": 4.11}, "thermal_conductivity": {"method": "Calculated by the harmonic theory of Allen and Feldman, in r²SCAN+rVV10 without spin, by our plane-wave PAW DFT code. That relaxed the cell's atoms again at its volume, to 0.003 eV/Å, and found its force constants by perturbation theory, at 500 eV and Γ. They were interpolated to 4×4×4 wavevectors, with the long-ranged forces of the Born charges. A mode's diffusivity sums its couplings to the others by the heat flux, and we gave that sum's delta function a Gaussian's standard deviation of 1.1 meV, which is four spacings of the lower half of the modes. The modes have Bose–Einstein statistics, and the structure is frozen at every temperature. Anharmonicity, the long free paths of sound waves, any electrons' heat and a film's interfaces are left out.", "known_error": "It usually reads low, and it failed its check on films. For about 55 bulk oxide glasses at room temperature, it gave a median 0.8 of the measured value, and 0.65 to 1.1 for eight in ten. About a quarter of those were measured as diffusivities, which we multiplied by our own heat capacities. For 19 oxide and nitride films the median was 0.8 too, but that range was 0.5 to 1.6, and it predicted the changes between one laboratory's films no better than assuming none. In–Zn and In–Ga–Zn oxides read 0.45 to 0.75, and no oxide of Hf or Zr could be checked. Other temperatures are nearly unchecked, and the cold values can be much lower still, as Si₃N₄'s was at 100 K.", "at_300_k_w_per_m_k": 0.63, "along_x_y_and_z_at_300_k_w_per_m_k": [0.624, 0.566, 0.699], "by_temperature_w_per_m_k": {"100 K": 0.391, "150 K": 0.493, "200 K": 0.556, "250 K": 0.599, "300 K": 0.63, "400 K": 0.67, "500 K": 0.694, "600 K": 0.709}}, "dielectric_response": {"method": "Perturbation theory in r²SCAN+rVV10 by our DFT code, on a shifted 2×2×2 mesh, with the ions' part from the harmonic modes at Γ. One soft mode can dominate that part in a cell.", "known_error": "These weren't themselves checked against measurements. In 356 oxide cells both constants were a median 2% above those of a method in VASP, whose static constant erred by about 25% against measured oxides. That one was 1.6 to 1.8 times too high for five of nine films with much La or Zr, and only 0.4 to 0.6 of the four highest measured constants, those of Nb₂O₅, SrTa₂O₆, LaLuO₃ and a bismuth borate.", "electronic_dielectric_constant": 3.0, "static_dielectric_constant": 8.87, "mean_born_charges_e": {"Ge": 3.09, "O": -1.77, "Si": 3.17, "Zn": 2.07}}, "run_times": ["r²SCAN+rVV10 relaxation, perturbation theory with a field and Allen–Feldman sums in our DFT code (102 atoms): 525 s on 16 vCPUs (AMD EPYC)."]}